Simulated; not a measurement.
{"formula": "NiPd8Ag2", "space_group": "C2/m", "property": "Bader charges", "method": {"name": "r²SCAN, with Bader's analysis of the density", "program": "our DFT code", "known_error": "In our tests on over 100 crystals, our DFT code's and VASP's mean charges of an element differed by 0.01 e in the median, and by about 0.3 e at most, in perchlorates, where our DFT code's match a calculation with all the electrons."}, "notes": ["A Bader charge is not an oxidation state: in a salt it's usually smaller, and in an alloy it also counts how the atoms share the space.", "Our own script averages the atoms' charges, and gives any maximum of the density on a bond between two like atoms of a non-metal or metalloid to those atoms.", "Electrons between the atoms, as in an electride, count as an atom's unless the density has a maximum there.", "The remaining notes are on the crystal's structure and ground state.", "r²SCAN can give a metal moments that are too large, or that the real one lacks, and can choose the wrong order."], "values": {"mean_charges_e": {"Ni": 0.46, "Pd": -0.09, "Ag": 0.13}, "mean_basin_volumes_Å3": {"Ni": 11.2, "Pd": 15.5, "Ag": 15.1}}, "structure": {"cell": {"a": 14.15, "b": 3.916, "c": 6.21, "beta": 105.75}, "sites": [["Ni", "2a", 0, 0, 0], ["Pd", "4i", 0.0867, 0, 0.4394], ["Pd", "4i", 0.1786, 0, 0.9076], ["Pd", "4i", 0.3695, 0, 0.8299], ["Pd", "4i", 0.4557, 0, 0.272], ["Ag", "4i", 0.2735, 0, 0.3631]], "relaxed_in": "r²SCAN", "starting_structure": "a calculated one from the Alexandria database"}, "ground_state": {"method": "r²SCAN", "program": "our DFT code", "energy_above_hull_meV_per_atom": 23, "magnetic_order": "ferromagnetic"}, "run_times": {"this_property": ["Our DFT code, r²SCAN single point with Bader charges (11 atoms, 640 k-points, spin-polarised): 1.9 min on 16 vCPUs (AMD EPYC)."]}}